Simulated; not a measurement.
{"series": "Splitting the dimer of GaH2Z, in the gas", "what_changes": "the ligand Z", "about": "These values are gathered from the members' own records, and the series may have further members that aren't given here. A pair of members is compared in the methods that have both. The methods disagree on it if two put it in opposite orders, each by more than any stated margin, and it's otherwise too close to tell if one is within that margin. Signs are counted likewise. A percentage is null where the mean size is within the margin. Agreement between methods doesn't show that they're right.", "quantities": [{"quantity": "the reaction's enthalpy at 298 K, in kJ/mol", "methods_and_checks": ["Single points, in Gaussian bases, on PBE0-D3(BJ) structures, with shared vibrational and spin–orbit terms. CCSD(T) is in a triple-zeta basis, with MP2's correction to quadruple zeta. A member may never have been made. The check that follows covers only the members that are marked as within it. On 20 measured enthalpies of splitting dimers (halides of Li, Na, K, Al, Ga, In, Sn and Fe, and Al2Me6), ωB97M-V is off by a mean of 5 kJ/mol (3.1%), and passes the marks that were set beforehand."], "members": [{"member": "GaH3 (Z = H)", "note": "The dimer is bridged by 2 H.", "ωB97M-V": 97.5, "PBE0-D3(BJ)": 111.3, "r²SCAN-D4": 118.5, "ωB97M(2)": 104.2, "CCSD(T)": 107.3}, {"member": "GaH2Me (Z = Me)", "note": "The dimer is bridged by 2 H.", "ωB97M-V": 95.1, "PBE0-D3(BJ)": 108.3, "r²SCAN-D4": 114.0, "ωB97M(2)": 102.0, "CCSD(T)": 105.4}, {"member": "GaH2Et (Z = Et)", "note": "The dimer is bridged by 2 H.", "ωB97M-V": 99.5, "PBE0-D3(BJ)": 112.4, "r²SCAN-D4": 117.5, "ωB97M(2)": 105.8, "CCSD(T)": 109.9}, {"member": "GaH2(vinyl) (Z = vinyl, vinyl)", "note": "The dimer is bridged by 2 H.", "ωB97M-V": 81.5, "PBE0-D3(BJ)": 95.6, "r²SCAN-D4": 100.6, "ωB97M(2)": 87.9, "CCSD(T)": 91.7}, {"member": "GaH2F (Z = F)", "note": "The dimer is bridged by 2 F.", "ωB97M-V": 161.4, "PBE0-D3(BJ)": 154.4, "r²SCAN-D4": 167.9, "ωB97M(2)": 161.2, "CCSD(T)": 164.4}, {"member": "GaH2Cl (Z = Cl)", "note": "The dimer is bridged by 2 Cl.", "ωB97M-V": 105.5, "PBE0-D3(BJ)": 108.1, "r²SCAN-D4": 112.4, "ωB97M(2)": 107.1, "CCSD(T)": 106.6}, {"member": "GaH2Br (Z = Br)", "note": "The dimer is bridged by 2 Br.", "ωB97M-V": 98.4, "PBE0-D3(BJ)": 103.2, "r²SCAN-D4": 105.1, "ωB97M(2)": 99.9, "CCSD(T)": 101.2}, {"member": "GaH2I (Z = I)", "note": "The dimer is bridged by 2 I.", "ωB97M-V": 91.8, "PBE0-D3(BJ)": 99.8, "r²SCAN-D4": 97.5, "ωB97M(2)": 92.8, "CCSD(T)": 94.4}, {"member": "GaH2(NH2) (Z = NH2, amido)", "note": "The dimer is bridged by 2 NH2.", "ωB97M-V": 184.6, "PBE0-D3(BJ)": 189.4, "r²SCAN-D4": 191.8, "ωB97M(2)": 190.0, "CCSD(T)": 192.7}, {"member": "GaH2(NMe2) (Z = NMe2, dimethylamido)", "note": "The dimer is bridged by 2 NMe2.", "ωB97M-V": 187.6, "PBE0-D3(BJ)": 183.2, "r²SCAN-D4": 184.9, "ωB97M(2)": 191.9, "CCSD(T)": 195.6}, {"member": "GaH2(NEtMe) (Z = NEtMe, ethylmethylamido)", "note": "The dimer is bridged by 2 NEtMe.", "ωB97M-V": 191.0, "PBE0-D3(BJ)": 186.1, "r²SCAN-D4": 187.7, "ωB97M(2)": 193.9, "CCSD(T)": 197.4}, {"member": "GaH2(NEt2) (Z = NEt2, diethylamido)", "note": "The dimer is bridged by 2 NEt2.", "ωB97M-V": 196.1, "PBE0-D3(BJ)": 189.8, "r²SCAN-D4": 191.7, "ωB97M(2)": 197.6, "CCSD(T)": 200.6}, {"member": "GaH2(OH) (Z = OH, hydroxo)", "note": "The dimer is bridged by 2 OH.", "ωB97M-V": 177.4, "PBE0-D3(BJ)": 174.3, "r²SCAN-D4": 182.2, "ωB97M(2)": 178.6, "CCSD(T)": 181.7}, {"member": "GaH2(OMe) (Z = OMe, methoxo)", "note": "The dimer is bridged by 2 OMe.", "ωB97M-V": 186.9, "PBE0-D3(BJ)": 181.4, "r²SCAN-D4": 188.6, "ωB97M(2)": 189.1, "CCSD(T)": 193.6}, {"member": "GaH2(OEt) (Z = OEt, ethoxo)", "note": "The dimer is bridged by 2 OEt.", "ωB97M-V": 191.9, "PBE0-D3(BJ)": 186.4, "r²SCAN-D4": 193.3, "ωB97M(2)": 193.5, "CCSD(T)": 198.0}, {"member": "GaH2(OiPr) (Z = OiPr, isopropoxo)", "note": "The dimer is bridged by 2 OiPr.", "ωB97M-V": 194.6, "PBE0-D3(BJ)": 188.5, "r²SCAN-D4": 195.0, "ωB97M(2)": 194.3, "CCSD(T)": 199.2}, {"member": "GaH2(OtBu) (Z = OtBu, tert-butoxo)", "note": "The dimer is bridged by 2 OtBu.", "ωB97M-V": 199.6, "PBE0-D3(BJ)": 194.0, "r²SCAN-D4": 198.9, "ωB97M(2)": 198.7, "CCSD(T)": 203.5}, {"member": "GaH2(SH) (Z = SH, sulfanyl)", "note": "The dimer is bridged by 2 SH.", "ωB97M-V": 119.4, "PBE0-D3(BJ)": 129.4, "r²SCAN-D4": 128.3, "ωB97M(2)": 122.6, "CCSD(T)": 122.2}, {"member": "GaH2(SMe) (Z = SMe, methanethiolato)", "note": "The dimer is bridged by 2 SMe.", "ωB97M-V": 142.2, "PBE0-D3(BJ)": 151.6, "r²SCAN-D4": 149.7, "ωB97M(2)": 146.5, "CCSD(T)": 146.4}], "agreement": {"margin": 4.0, "all methods": {"on_each_member's_sign": {"agree": 19, "disagree": 0}, "on_each_pair's_order": {"agree": 137, "disagree": 3, "too_close_to_tell": 31}}, "PBE0-D3(BJ) against ωB97M-V": {"on_each_member's_sign": {"agree": 19, "disagree": 0}, "on_each_pair's_order": {"agree": 144, "disagree": 1, "too_close_to_tell": 26}, "mean_difference": 2.38, "mean_absolute_difference_as_percent_of_the_mean_size": 5.1, "mean_absolute_difference_in_changes_between_members_as_percent_of_their_mean_size": 18.2}, "r²SCAN-D4 against ωB97M-V": {"on_each_member's_sign": {"agree": 19, "disagree": 0}, "on_each_pair's_order": {"agree": 141, "disagree": 3, "too_close_to_tell": 27}, "mean_difference": 6.51, "mean_absolute_difference_as_percent_of_the_mean_size": 5.2, "mean_absolute_difference_in_changes_between_members_as_percent_of_their_mean_size": 17.3}, "ωB97M(2) against ωB97M-V": {"on_each_member's_sign": {"agree": 19, "disagree": 0}, "on_each_pair's_order": {"agree": 148, "disagree": 0, "too_close_to_tell": 23}, "mean_difference": 2.93, "mean_absolute_difference_as_percent_of_the_mean_size": 2.1, "mean_absolute_difference_in_changes_between_members_as_percent_of_their_mean_size": 5.7}, "CCSD(T) against ωB97M-V": {"on_each_member's_sign": {"agree": 19, "disagree": 0}, "on_each_pair's_order": {"agree": 147, "disagree": 0, "too_close_to_tell": 24}, "mean_difference": 5.78, "mean_absolute_difference_as_percent_of_the_mean_size": 3.9, "mean_absolute_difference_in_changes_between_members_as_percent_of_their_mean_size": 6.7}}}]}